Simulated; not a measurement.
{"formula": "K2Ti6O13", "space_group": "C2/m", "property": "the gap in a hybrid made for molecules, with unscreened exchange at long range", "method": {"name": "a long-range corrected hybrid, starting from the crystal as relaxed in r²SCAN", "program": "dft", "settings": {"hybrid": "CAM-B3LYP"}, "run_in": "CAM-B3LYP", "as_run": ["The DFT code calculated the crystal as relaxed in r²SCAN, with no atom moved, in CAM-B3LYP, which has 19% exact exchange at short range and 65% at long range, with parameters fitted to molecules."], "in_general": "CAM-B3LYP (Yanai et al., 2004) and LC-ωPBE (Vydrov and Scuseria, 2006) lack a crystal's screening. Spin–orbit coupling and zero-point motion are left out. Allowing for those, in our tests CAM-B3LYP's gaps were 1 to 3 eV too wide in semiconductors and main-group oxides, and LC-ωPBE's 4 to 5, reaching 5 and 7 with partly filled d shells. CAM-B3LYP was within about 1 eV in alkali halides and alkaline-earth fluorides. The DFT code gives the levels and the moments. Our own scripts find the band edges, taking levels between the k-mesh's points from a like hybrid of shorter range."}, "notes": ["The DFT code calculated the crystal as relaxed in r²SCAN, with no atom moved, in CAM-B3LYP, which has 19% exact exchange at short range and 65% at long range, with parameters fitted to molecules."], "structure": {"cell": {"a": 15.625, "b": 3.787, "c": 9.138, "beta": 99.81}, "sites": [["K", "4i", 0.4545, 0, 0.2448], ["Ti", "4i", 0.1146, 0, 0.0965], ["Ti", "4i", 0.1709, 0, 0.4376], ["Ti", "4i", 0.2319, 0, 0.7761], ["O", "2a", 0, 0, 0], ["O", "4i", 0.0779, 0, 0.2908], ["O", "4i", 0.1346, 0, 0.6159], ["O", "4i", 0.1669, 0, 0.9157], ["O", "4i", 0.2392, 0, 0.2406], ["O", "4i", 0.2965, 0, 0.5716], ["O", "4i", 0.3581, 0, 0.887]], "relaxed_in": "r²SCAN", "starting_structure": "a measured one from the Crystallography Open Database"}, "values": {"band_gap_by_CAM-B3LYP_in_eV": 7.62}, "notes_on_the_results": {"notes": ["Band gap (CAM-B3LYP): 7.62 eV, indirect, from the zone-boundary point k = (0.5, 0.5, 0) to a point near k = (1, 0.2, 0). The least direct gap is 7.69 eV, at a point near k = (1, 0.38, 0). r²SCAN's own gap is 3.29 eV, from the zone-boundary point k = (0.5, 0.5, −0.5) to Γ, and its least direct gap is 3.37 eV. Here k is in the reciprocal axes of the conventional cell."]}, "run_times": {"this_calculation": ["CAM-B3LYP single point (21 atoms, 25 k-points): 84 s on 16 vCPUs (AMD EPYC).", "The DFT code, double-range-separated hybrid single point with band energies (21 atoms, 25 k-points, bands at 8 k-points): 92 s on 16 vCPUs (AMD EPYC).", "Together these used 47 vCPU-minutes."]}}